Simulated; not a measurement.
{"series": "Core levels of the products of the adsorption of the halogens on TiN(111), with a full layer of NH in the places of the next N", "what_changes": "the halogen", "about": "These values are gathered from the members' own records, and the series may have further members that aren't given here. A pair of members is compared in the methods that have both. The methods disagree on it if two put it in opposite orders, each by more than any stated margin, and it's otherwise too close to tell if one is within that margin. Signs are counted likewise. A percentage is null where the mean size is within the margin. Agreement between methods doesn't show that they're right.", "quantities": [{"quantity": "shift of the named atom's line from the free molecule's, in eV", "methods_and_checks": ["Plane-wave PAW DFT in VASP 6.6.1, as the difference of total energies with and without a core hole, corrected on a surface for the hole's periodic images. Each functional takes the same structure, which r²SCAN+rVV10 in our DFT code relaxed, mostly from a learned potential's proposal. Each element's binding energies are tied to one measured line, so the functionals' agreement on their size shows little, and it's their changes between members that test them. The runs have a frozen core, and on our test molecules r²SCAN's 2p shifts of Al, Si, P and S were on average 6 to 7% larger than all-electron PySCF's, by up to 0.6 eV, and some metals' were off by as large a share or more. A small shift whose initial- and final-state parts nearly cancel can be off by a larger one. A member with unlike atoms of an element gives the sort that its note names. Unless the quantity names an element, that atom can be of another element from one member to the next, as the one that binds comes first. Outside metals each face has its own zero, its vacuum level, so a change of binding energy between faces includes that of their potentials, and spectra wouldn't show it as it stands. Members can differ in their site and coverage, and their own records have the known errors."], "members": [{"member": "F2", "note": "1s of F, bonded to Ti of the surface; counted from free F2's F bonded to F; its sort is unchecked against measurements", "r²SCAN": -10.42, "RPBE": -10.53, "PBEsol": -10.45}, {"member": "Cl2", "note": "2p3/2 of Cl, bonded to Ti of the surface; counted from free Cl2's Cl bonded to Cl; its sort is unchecked against measurements", "r²SCAN": -7.44, "RPBE": -7.45, "PBEsol": -7.31}], "agreement": {"margin": 0.1, "all methods": {"on_each_member's_sign": {"agree": 2, "disagree": 0}, "on_each_pair's_order": {"agree": 1, "disagree": 0}}, "RPBE against r²SCAN": {"on_each_member's_sign": {"agree": 2, "disagree": 0}, "on_each_pair's_order": {"agree": 1, "disagree": 0}, "mean_difference": -0.06, "mean_absolute_difference_as_percent_of_the_mean_size": 0.7, "mean_absolute_difference_in_changes_between_members_as_percent_of_their_mean_size": 3.4}, "PBEsol against r²SCAN": {"on_each_member's_sign": {"agree": 2, "disagree": 0}, "on_each_pair's_order": {"agree": 1, "disagree": 0}, "mean_difference": 0.05, "mean_absolute_difference_as_percent_of_the_mean_size": 0.9, "mean_absolute_difference_in_changes_between_members_as_percent_of_their_mean_size": 5.4}}}, {"quantity": "shift from the substrate's own line, of a surface atom that the species has changed, in eV", "methods_and_checks": ["Plane-wave PAW DFT in VASP 6.6.1, as the difference of total energies with and without a core hole, corrected on a surface for the hole's periodic images. Each functional takes the same structure, which r²SCAN+rVV10 in our DFT code relaxed, mostly from a learned potential's proposal. Each element's binding energies are tied to one measured line, so the functionals' agreement on their size shows little, and it's their changes between members that test them. The runs have a frozen core, and on our test molecules r²SCAN's 2p shifts of Al, Si, P and S were on average 6 to 7% larger than all-electron PySCF's, by up to 0.6 eV, and some metals' were off by as large a share or more. A small shift whose initial- and final-state parts nearly cancel can be off by a larger one. A member with unlike atoms of an element gives the sort that its note names. Unless the quantity names an element, that atom can be of another element from one member to the next, as the one that binds comes first. Outside metals each face has its own zero, its vacuum level, so a change of binding energy between faces includes that of their potentials, and spectra wouldn't show it as it stands. Members can differ in their site and coverage, and their own records have the known errors."], "members": [{"member": "F2", "note": "2p3/2 of surface Ti bonded to 3 N, and to 2 F of the species; its sort is unchecked against measurements", "r²SCAN": 1.56, "RPBE": 1.37, "PBEsol": 1.3}, {"member": "Cl2", "note": "2p3/2 of surface Ti bonded to 3 N, and to 2 Cl of the species; its sort is unchecked against measurements", "r²SCAN": 1.16, "RPBE": 0.98, "PBEsol": 0.91}], "agreement": {"margin": 0.1, "all methods": {"on_each_member's_sign": {"agree": 2, "disagree": 0}, "on_each_pair's_order": {"agree": 1, "disagree": 0}}, "RPBE against r²SCAN": {"on_each_member's_sign": {"agree": 2, "disagree": 0}, "on_each_pair's_order": {"agree": 1, "disagree": 0}, "mean_difference": -0.185, "mean_absolute_difference_as_percent_of_the_mean_size": 13.6, "mean_absolute_difference_in_changes_between_members_as_percent_of_their_mean_size": 2.5}, "PBEsol against r²SCAN": {"on_each_member's_sign": {"agree": 2, "disagree": 0}, "on_each_pair's_order": {"agree": 1, "disagree": 0}, "mean_difference": -0.255, "mean_absolute_difference_as_percent_of_the_mean_size": 18.8, "mean_absolute_difference_in_changes_between_members_as_percent_of_their_mean_size": 2.5}}}]}